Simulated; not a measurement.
{"formula": "YNbFe2", "space_group": "P4/mmm", "property": "orbital make-up of the electronic states", "method": {"name": "r²SCAN, with Löwdin's projections of the states", "program": "our DFT code", "known_error": "In our tests on 61 crystals, our DFT code and VASP agreed within 0.05 eV on a centre and 1 point on a share nine times in ten, but another choice of orbitals often changes a share by 10 to 60% of itself, and typically moves a centre by 0.1 eV, or by 0.3 for an early metal's d and 0.7 for a metal's p."}, "notes": ["Our DFT code projects the states on free atoms' orbitals, made orthogonal by Löwdin's method, and our own script averages over energy, so counts and shares are approximate.", "A shell's centre is the mean energy of the middle 80% of its filled states, over all its element's atoms, and its marks are the means around their 10% and 90% points. Its count includes its share of the bonds, so a formally empty shell has one too.", "Energies are from the Fermi level, and states are counted down to −12 eV, or −17 for Y 4d and Nb 4d. A shell may have gaps between its marks, so its centre is a mean and needn't be a level. Weight in a distant band can pull a mark far out, and the centre too.", "Densities of states are of both spins, and are converged to about 5%, except beside narrow peaks and in dips. Those at the Fermi level are averaged over about 0.1 eV, so beside a steep edge they take in its tail.", "The rest of the states lies in shells that aren't named, such as most elements' outer s, or in no orbital, as between the atoms. Most metals' empty p shells aren't projected on, so their neighbours' counts and shares take in part of that weight.", "The d shell of Y is wide enough to take in part of the neighbours' states, so its weight in the filled states and at the Fermi level can be too high.", "The remaining notes are on the crystal's structure and ground state.", "r²SCAN puts the magnetic metals Cr, Fe and Co too low in energy beside many of their compounds, so one that has been made can seem unstable, most of all where that element is among its competing phases.", "r²SCAN can give a metal moments that are too large, or that the real one lacks, and can choose the wrong order."], "caution": "The crystal's structure or ground state is in some doubt; see the notes after the results.", "values": {"filled_shells": {"Y 4d": {"electrons_per_atom": 2.3, "centre_eV": -1.77, "lower_mark_eV": -3.9, "upper_mark_eV": -0.3}, "Nb 4d": {"electrons_per_atom": 4.5, "centre_eV": -2.43, "lower_mark_eV": -4.3, "upper_mark_eV": -0.6}, "Fe 3d": {"electrons_per_atom": 6.7, "centre_eV": -2.61, "lower_mark_eV": -4.1, "upper_mark_eV": -0.7}}, "states_at_the_fermi_level_per_eV_per_atom": 0.82, "mean_states_per_eV_per_atom_in_ranges_from_the_fermi_level": {"−1.5 to 0 eV": 1.0, "−0.3 to 0 eV": 0.88, "0 to 0.3 eV": 0.96, "0 to 1.5 eV": 1.09}, "shares_at_the_fermi_level_percent": {"Fe 3d": 45, "Y 4d": 23, "Nb 4d": 18, "the rest": 13}, "states_at_the_fermi_level_per_eV_per_atom_of_its_element": {"Y 4d": 0.77, "Nb 4d": 0.59, "Fe 3d": 0.75}}, "structure": {"cell": {"a": 3.293, "c": 6.621}, "sites": [["Y", "1a", 0, 0, 0], ["Nb", "1b", 0, 0, 0.5], ["Fe", "2h", 0.5, 0.5, 0.308]], "relaxed_in": "r²SCAN", "starting_structure": "a calculated one from the Alexandria database"}, "ground_state": {"method": "r²SCAN", "program": "our DFT code", "energy_above_hull_meV_per_atom": 199, "magnetic_order": "antiferromagnetic", "kind_of_order_is_decided_in_this_method": false}, "notes_on_the_results": {"notes": ["Within 1.5 eV of the Fermi level the density of states, per eV and atom and averaged over about 0.1 eV, is highest (1.31) at +0.35 eV. Within 1.5 eV of the Fermi level it is lowest (0.80) at −0.10 eV.", "The remaining notes are on the crystal's structure and ground state.", "The magnetic order is undecided, since the lowest states are too close to rank with confidence.", "In its magnetic order, a distortion strains the crystal by up to 0.4% and shifts atoms by up to 0.02 Å, which is averaged out in the structure that is given."]}, "run_times": {"this_property": ["Our DFT code, r²SCAN single point with density of states (16 atoms, 198 k-points, 1,000-point k-mesh for the density of states, spin-polarised): 95 s on 16 vCPUs (Intel Xeon)."]}}